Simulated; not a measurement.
{"kind": "a ferroelectric domain wall in a random alloy", "material": "Zn₀.₇₅₀Be₀.₂₅₀O", "phase": "wurtzite (P6₃mc), whose non-polar parent has flat hexagonal layers. That phase is assumed, and needn't be the stable one, nor switch in practice", "condition": "on its own relaxed lattice", "wall": "180° wall on (10-10), the zigzag inversion boundary IDB*", "method": "Plane-wave PAW DFT at 0 K, with no applied field and no zero-point energy, in our DFT code, whose builds are named with the runs below. The main method is r²SCAN+rVV10, on whose forces the structures were relaxed. The periodic cell has 216 sites and two walls, and is 24 Å long. It holds one random arrangement (number 1), with the guests spread evenly over the planes, and its lattice is the single domain's, relaxed in the host's shape. The wall's energy is the mean of four walls, from two cells in which the domains have changed places, so that the alloy's local preference for either domain cancels. One wall was then put at four places, 2.7 Å apart, which climbing elastic bands join, with the wall held flat, so that all the rows of atoms in one plane reverse together. A wall that moves row by row meets lower barriers. The learned potential PET-MAD proposed starts and steps. It relaxed 6 shaken copies of each single domain, 11 of each place of the wall and several starting paths for each band, and DFT tried the lowest. A copy of a single domain in which a row had reversed wasn't counted, though in a rich alloy one can be lower. The values in r²SCAN, PBEsol, LDA and HSE06 are single points on the main method's structures, stretched as each one's lattice of the pure host is, which tend to agree better than separate relaxations would. In a rich alloy the pure host's stretch leaves the other methods under stress. VASP 6.6.1 repeated the main method's points, with its own PAW potentials at 600 eV, and a roughly converged run put another spin state of one structure 2.7 eV higher. Our DFT code's energies are on a shifted 2×2×1 k-mesh, at a cutoff of 540 eV (510 in HSE06). Its search for lower electronic states was on for each of those points, which were closed shells, without spin.", "numerical_checks": "One arrangement in a small cell is only a sample. Along one series of AlScN the wall's energy strayed from a smooth trend by up to about 20%. Barriers hold only for the cell that is named, since in AlN eight lone defects' effects on one changed by 100% of their mean size, on average, in a cell of twice the area.", "series": ["The 180° wall on (10-10), the zigzag inversion boundary IDB*, in ZnO alloyed with Be, in arrangement 1, changing the share of its Zn that is replaced", "The 180° wall on (10-10), the zigzag inversion boundary IDB*, in ZnO with about 25% of its Zn replaced, in arrangement 1, changing the guests"], "lab_check": "No measured barrier or binding energy was found, nor any directly measured wall energy, so those are unchecked. The main method met five of six marks on walls' structure and gap, which were set beforehand. At GaN's (10-10) wall one domain's Ga layers lie 7.5 pm along c from the other's N layers, against a measured 8 ± 1 (7% less), and the wall expands by 4.7 pm, against 0 ± 4, which is the miss (1.7% of the planes' spacing; Labat et al., doi:10.1021/acsnano.5b03857). That plane is lower than (11-20), as is seen. The gap there is unchanged within 0.4%, where luminescence suggests a fall of 0.55% (arXiv:1607.04036). That met its mark only barely, so small changes of a gap shouldn't be trusted. In GaN with 31% Sc, the steps between facing columns are 2% larger for the metals, and 15% smaller for N, than those imaged in a film that its authors modelled at that share (arXiv:2312.08645).", "wall_energy_mJ_per_m2": {"r²SCAN+rVV10": 179, "r²SCAN": 162, "PBEsol": 162, "LDA": 191, "HSE06": 137, "r²SCAN+rVV10 in VASP": 184}, "mean_barrier_of_the_three_steps_in_both_directions_mJ_per_m2": {"r²SCAN+rVV10": 278, "r²SCAN": 270, "PBEsol": 278, "LDA": 311, "HSE06": 259, "r²SCAN+rVV10 in VASP": 282}, "agreement": "The methods agree on the sign of the wall's energy, and span 28% of the largest value. The methods agree on the sign of the mean barrier to one step of the wall, and span 17% of the largest value.", "frame": "The wall lies in the xy plane, with the domain A above it and B below, and a step moves it upwards, so that B grows. From the non-polar parent, A's cations are shifted against its anions towards +x, and B's towards −x, and at a 90° wall both towards +z as well. A row is a line of atoms along x.", "steps": [{"band": 1, "cations_in_the_rows_that_reverse": {"Zn": 9, "Be": 3}, "barrier_upwards_and_downwards_eV": {"r²SCAN+rVV10": [1.649, 1.712], "r²SCAN": [1.606, 1.683], "PBEsol": [1.638, 1.706], "LDA": [1.793, 1.857], "HSE06": [1.534, 1.649], "r²SCAN+rVV10 in VASP": [1.67, 1.731]}}, {"band": 2, "cations_in_the_rows_that_reverse": {"Zn": 9, "Be": 3}, "barrier_upwards_and_downwards_eV": {"r²SCAN+rVV10": [1.698, 1.616], "r²SCAN": [1.665, 1.577], "PBEsol": [1.733, 1.655], "LDA": [1.891, 1.812], "HSE06": [1.617, 1.517], "r²SCAN+rVV10 in VASP": [1.729, 1.652]}}, {"band": 3, "cations_in_the_rows_that_reverse": {"Zn": 9, "Be": 3}, "barrier_upwards_and_downwards_eV": {"r²SCAN+rVV10": [1.597, 1.322], "r²SCAN": [1.559, 1.288], "PBEsol": [1.576, 1.337], "LDA": [1.717, 1.475], "HSE06": [1.515, 1.213], "r²SCAN+rVV10 in VASP": [1.624, 1.343]}}], "in_r²SCAN+rVV10": {"lattice_Å": {"a": 3.088, "c": 4.978}, "shift_between_the_domains_as_a_share_of_the_pure_host's": 0.958, "wall's_area_in_the_cell_Å2": 92.2, "pure_host's_wall_energy_mJ_per_m2": 185, "bonds_and_charges": {"about": "An ion's neighbours are the counter-ions within 1.27 times the mean of its three shortest bonds.", "in_a_single_domain": {"Zn": {"ions_by_number_of_neighbours": {"4": 81}, "shortest_mean_longest_bond_Å": [1.908, 1.96, 2.03], "least_and_most_Bader_charge": [1.27, 1.3]}, "O": {"least_and_most_Bader_charge": [-1.61, -1.29]}, "Be": {"ions_by_number_of_neighbours": {"4": 27}, "shortest_mean_longest_bond_Å": [1.61, 1.691, 1.864], "least_and_most_Bader_charge": [1.76, 1.77]}}, "within_2.9_Å_of_the_walls": {"Zn": {"ions_by_number_of_neighbours": {"4": 36}, "shortest_mean_longest_bond_Å": [1.896, 1.96, 2.07], "least_and_most_Bader_charge": [1.27, 1.3]}, "O": {"least_and_most_Bader_charge": [-1.52, -1.29]}, "Be": {"ions_by_number_of_neighbours": {"4": 12}, "shortest_mean_longest_bond_Å": [1.61, 1.677, 1.845], "least_and_most_Bader_charge": [1.76, 1.77]}}}}, "gap_on_the_k-mesh,_which_misses_Γ,_in_a_single_domain_and_with_the_walls_eV": {"r²SCAN+rVV10": [2.7, 2.72], "HSE06": [3.94, 3.97]}, "structure_in_r²SCAN+rVV10": {"about": "The atoms within 2.9 Å of the plane where the domains were joined, in Å.", "cell": [[9.956, 0.0, 0.0], [0.0, 9.264, 0.0], [-0.023, 1.466, 24.112]], "atoms": ["Zn -0.241 6.246 -1.854", "O 2.759 5.971 -1.892", "Zn -0.269 0.066 -1.749", "O 3.105 -0.027 -1.799", "Zn -0.148 2.961 -1.811", "O 2.720 3.201 -1.717", "Zn 4.718 6.223 -1.801", "O 7.764 6.405 -1.674", "Be 4.761 -0.060 -1.818", "O 7.755 -0.202 -1.670", "Zn 4.690 3.062 -1.775", "O 7.847 3.038 -1.764", "Zn 2.420 7.644 -0.918", "O 0.470 7.762 -0.963", "Zn 2.392 1.483 -0.802", "O 0.373 1.523 -0.642", "Be 2.178 4.628 -1.054", "O 0.501 4.632 -1.108", "Be 7.169 7.723 -0.907", "O 5.447 7.887 -1.047", "Zn 7.182 1.462 -0.884", "O 5.175 1.337 -1.001", "Zn 7.379 4.688 -0.870", "O 5.385 4.633 -0.906", "Zn 0.370 7.823 0.955", "O 2.383 7.907 1.049", "Be 0.511 1.528 0.995", "O 2.240 1.397 1.162", "Zn 0.337 4.631 0.833", "O 2.389 4.654 0.609", "Zn 5.352 7.806 0.904", "O 7.391 7.557 0.788", "Zn 5.186 1.590 0.997", "O 7.157 1.552 1.045", "Zn 5.463 4.632 1.037", "O 7.474 4.825 1.104", "Be 2.858 9.262 1.845", "O -0.168 9.508 1.707", "Zn 2.871 3.160 1.777", "O -0.058 2.928 1.692", "Zn 2.872 6.161 1.747", "O -0.350 6.209 1.756", "Zn 7.868 9.177 1.785", "O 4.514 9.271 1.845", "Zn 7.922 3.094 1.916", "O 4.827 3.161 2.099", "Be 7.927 6.260 1.758", "O 4.799 6.230 1.824"]}, "run_times": ["r²SCAN+rVV10 relaxation of the unit cell in our DFT code, with starts or steps proposed by the learned potential PET-MAD, and its Berry phases (4 atoms): 22 s on 8 vCPUs (AMD EPYC).", "r²SCAN+rVV10 relaxations and elastic bands of a clean wall in our DFT code, with starts or steps proposed by the learned potential PET-MAD (36 atoms): 310 s on 8 vCPUs (AMD EPYC).", "r²SCAN+rVV10 single points in our DFT code, with a search for lower electronic states (36 atoms): 49 s on 8 vCPUs (AMD EPYC).", "r²SCAN+rVV10 relaxations of the alloy's two single domains, in our DFT code, with starts or steps proposed by the learned potential PET-MAD (216 atoms): 250 s on 16 vCPUs (AMD EPYC).", "r²SCAN+rVV10 relaxations of the alloy with the wall at one place, in our DFT code, with starts or steps proposed by the learned potential PET-MAD, 5 runs (216 atoms): 198 to 380 s each on 16 vCPUs (AMD EPYC, Intel Xeon).", "r²SCAN+rVV10 elastic bands of one step of the wall, in our DFT code, with starts or steps proposed by the learned potential PET-MAD, 3 runs (216 atoms): 1,980 to 6,066 s each on 16 vCPUs (Intel Xeon).", "r²SCAN+rVV10 single points in our DFT code, with a search for lower electronic states (216 atoms): 439 s on 16 vCPUs (AMD EPYC).", "r²SCAN relaxation of the unit cell in our DFT code, with starts or steps proposed by the learned potential PET-MAD, and its Berry phases (4 atoms): 23 s on 8 vCPUs (AMD EPYC).", "r²SCAN single points in our DFT code, with a search for lower electronic states (216 atoms): 411 s on 16 vCPUs (AMD EPYC).", "PBEsol relaxation of the unit cell in our DFT code, with starts or steps proposed by the learned potential PET-MAD, and its Berry phases (4 atoms): 19 s on 8 vCPUs (AMD EPYC).", "PBEsol single points in our DFT code, with a search for lower electronic states (216 atoms): 361 s on 16 vCPUs (AMD EPYC).", "LDA relaxation of the unit cell in our DFT code, with starts or steps proposed by the learned potential PET-MAD, and its Berry phases (4 atoms): 22 s on 8 vCPUs (AMD EPYC).", "LDA single points in our DFT code, with a search for lower electronic states (216 atoms): 300 s on 16 vCPUs (AMD EPYC).", "HSE06 relaxation of the unit cell in our DFT code, with starts or steps proposed by the learned potential PET-MAD (4 atoms): 25 s on 8 vCPUs (AMD EPYC).", "HSE06 single points in our DFT code, with a search for lower electronic states (216 atoms): 9,405 s on 32 vCPUs (AMD EPYC 9755)."]}